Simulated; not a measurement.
{"formula": "CeFe2F8", "space_group": "Cm", "property": "effective masses", "method": {"name": "r²SCAN+U without spin–orbit coupling or phonons, as the bare bands' conductivity masses, averaged over each edge's carriers at 300 K", "program": "The DFT code and BoltzTraP2 26.3.1"}, "notes": ["A carrier's mass is the harmonic mean over directions.", "The distance to the next band is the least at one k-point, among the states within 0.1 eV of the edge.", "A density-of-states mass is that of one band with both spins which would hold as many carriers.", "The moments are held in their order, which a real crystal may have lost at 300 K. Another order, even of nearly the same energy, can halve or double a heavy mass.", "Values are capped at 50 mₑ. A heavier mass is only rough, and the interpolation's noise can make it far too light.", "These masses can depend strongly on the U, and with the same U two codes differed by a quarter in one of our tests. Real carriers in such a crystal may hop as small polarons, which are left out.", "Coordinates of k are in the reciprocal axes of the conventional cell.", "The remaining notes are on the crystal's structure and ground state.", "The crystal's structure is within 0.1 Å of space group Fmm2.", "In our tests on five chlorides and bromides, the gap in r²SCAN with a U was up to 1.5 eV too narrow. We have tested no fluoride, whose gap may be several eV too narrow.", "r²SCAN+U can choose the wrong magnetic order, or give one to a crystal that really has none.", "With a U, an order of the d orbitals can distort a crystal far more than it really does."], "caution": "Some of these results are doubtful; see the notes after them.", "structure": {"cell": {"a": 6.982, "b": 7.004, "c": 6.85, "beta": 120.47}, "sites": [["Ce", "2a", 0, 0, 0], ["Fe", "2a", 0.3085, 0, 0.6179], ["Fe", "2a", 0.6888, 0, 0.379], ["F", "2a", 0.0306, 0, 0.6338], ["F", "2a", 0.3659, 0, 0.1478], ["F", "2a", 0.6037, 0, 0.6301], ["F", "2a", 0.7825, 0, 0.1526], ["F", "4b", 0.186, 0.1893, 0.3725], ["F", "4b", 0.4187, 0.2028, 0.8329]], "relaxed_in": "r²SCAN+U (U = 1 eV on Ce and 2.5 eV on Fe)", "starting_structure": "a calculated one from the Open Quantum Materials Database"}, "values": {"electron_mass_mₑ": "over 50", "electron_masses_by_direction_mₑ": {"along b": "over 50", "along a": "over 50", "normal to the ab plane": "over 50"}, "electron_density_of_states_mass_mₑ": 32, "effective_density_of_conduction_states_at_300_K_per_cm3": 4.5e+21, "conduction_bottom_at": "near k = (0.36, 0.31, 0.32)", "distance_to_the_next_conduction_band_of_its_spin_eV": 0.0, "distance_to_the_conduction_bottom_of_the_other_spin_eV": 2.43, "hole_mass_mₑ": "over 50", "hole_masses_by_direction_mₑ": {"at 2° from the normal to the ab plane": "over 50", "along b": "over 50", "at 2° from a": "over 50"}, "hole_density_of_states_mass_mₑ": 30, "effective_density_of_valence_states_at_300_K_per_cm3": 4.1e+21, "valence_top_at": "near k = (0.64, 0, −0.81)", "distance_to_the_next_valence_band_of_its_spin_eV": 2.21, "distance_to_the_valence_top_of_the_other_spin_eV": 0.43}, "ground_state": {"method": "r²SCAN+U", "program": "dft", "energy_above_hull_meV_per_atom": 53, "magnetic_order": "ferrimagnetic"}, "notes_on_the_results": {"notes": ["Electrons, whose edge lies at a point near k = (0.36, 0.31, 0.32): 110 mₑ along b, 110 along a and 120 normal to the ab plane, with a harmonic mean of 110. Their density-of-states mass, that of one band with both spins which would hold as many carriers as all their valleys do, is 31.9 mₑ. At the edge's own wavevector, the next band of its spin lies 0.06 eV higher. Among the states within 0.1 eV of the edge, that vertical distance falls to zero. The other spin's edge lies about 2.43 eV higher.", "The valence band comes within 0.02 eV of its top at a point near k = (0.36, 0.31, 0.32) too.", "Holes, whose edge lies at a point near k = (0.64, 0, −0.81): 130 mₑ at 2° from the normal to the ab plane, 310 along b and 460 at 2° from a, with a harmonic mean of 230. Their band comes within 0.02 eV of that edge at a point near k = (0.36, 0.31, 0.32), where the gap counts as direct. Their density-of-states mass, that of one band with both spins which would hold as many carriers as all their valleys do, is 30.1 mₑ. At the edge's own wavevector, the next band of its spin lies 2.48 eV lower. Among the states within 0.1 eV of the edge, that vertical distance falls to about 2.21 eV. The other spin's edge lies about 0.43 eV lower.", "HSE06 puts the conduction bottom at zone-boundary point k = (1, 0, −0.5), so the electrons' masses may differ from these.", "HSE06 puts the valence top at Γ, so the holes' masses may differ from these.", "The gap of these bands, 0.31 eV, is well under HSE06's, 1.28, but HSE06 can overstate the gaps of such compounds, so either may be the nearer.", "The real crystal may be a metal, without these band edges.", "The conduction band may be cerium's 4f, which r²SCAN misplaces.", "The remaining notes are on the crystal's structure and ground state.", "The crystal's relaxation began in space group I-4 with 11 atoms in the primitive cell, and didn't keep that symmetry."], "on_the_method": {"known_error": "We have no test on magnets or on bands as narrow as its electrons' and holes', whose masses depend strongly on the functional and the U, and whose real carriers often hop as small polarons."}}, "run_times": {"this_property": ["r²SCAN+U single point with band energies, 5 runs (11 atoms, 720 k-points, spin-polarised): from 91 s (bands at 40 k-points) to 3.6 min (bands at 212 k-points) on 16 vCPUs, summing to 12 min.", "BoltzTraP2, band interpolation and Boltzmann transport (11 atoms, 5 bands, 212 irreducible k-points): 7 s on 4 vCPUs (Intel Xeon).", "Together these used 3.1 vCPU-hours."]}}